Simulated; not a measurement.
{"formula": "K4Na2AsP", "space_group": "P-6m2", "property": "refractive index and optical absorption", "method": {"name": "r²SCAN+rVV10 by independent particles, moved to HSE06's gap, without excitons, local fields, phonons or spin–orbit coupling", "program": "dft", "known_error": "In our tests on 54 crystals with direct gaps over 1.2 eV, it missed the refractive index measured below the gap by 3% on average, while Abbe numbers were about a quarter too high, and absorption near the edge was often only half the measured."}, "caution": "Some of these results are doubtful; see the notes after them.", "values": {"refractive_index_at_long_wavelengths": 2.49, "electronic_permittivity": 6.19, "refractive_index_at_589_nm": 2.99, "refractive_index_at_589_nm_by_polarisation": {"across c": 2.95, "along c": 3.06}, "birefringence_at_long_wavelengths": 0.025, "birefringence_at_589_nm": 0.111, "abbe_number": null, "onset_of_direct_absorption_at_1_per_μm_eV": 1.12, "onset_above_band_gap_eV": 0.22, "onset_of_direct_absorption_at_10_per_μm_eV": 2.15, "direct_absorption_at_589_nm_per_μm": 9.1, "efficiency_of_an_ideal_solar_cell_0.5_μm_thick_by_direct_absorption_percent": 24.3}, "structure": {"cell": {"a": 5.241, "c": 10.325}, "sites": [["K", "2g", 0, 0, 0.3378], ["K", "2h", "1/3", "2/3", 0.1674], ["Na", "1e", "2/3", "1/3", 0], ["Na", "1f", "2/3", "1/3", 0.5], ["As", "1a", 0, 0, 0], ["P", "1d", "1/3", "2/3", 0.5]], "relaxed_in": "r²SCAN+rVV10", "starting_structure": "a calculated one from the Open Quantum Materials Database"}, "ground_state": {"method": "r²SCAN+rVV10", "program": "dft", "energy_above_hull_meV_per_atom": 1, "magnetic_order": "none"}, "notes_on_the_results": {"notes": ["Every transition is moved up by 0.20 eV, which makes the least direct gap 0.89 eV, as in HSE06. That is also its band gap.", "The transition across r²SCAN+rVV10's least direct gap, at Γ, is weak: its Kane energy 2|p|²/m is 0.17 eV, as a mean over polarisations (0.26 across c and 0.00 along c). That is summed over the 2 transitions within about 0.03 eV of the lowest. The first transition at that point whose mean Kane energy is 1 eV or more lies 0.19 eV higher.", "Some polarisation reaches 1 per μm at 1.10 eV, and at 1.30 eV all of them do, a spread of 0.20 eV. By axis, it is first reached at 1.10 eV across c and 1.30 eV along c.", "Up to 8 eV, the mean ε₂, smoothed by 0.1 eV, has peaks of 9.5 at 2.6 eV and 8.6 at 4.2 eV.", "Light of 589 nm lies above the direct gap, so the index there is the real part of a complex one, which we haven't tested and which can change fast with the wavelength. The mean index rises by 0.0491 from 656 to 486 nm, for an Abbe number of 40.7, which doesn't count, since the crystal absorbs at or near those wavelengths.", "Sunlight (AM1.5G) offers 52.1 mA/cm² above the band gap of 0.89 eV, of which a film 500 nm thick on a mirror, with no reflection at its front, absorbs 43.7. With only the radiative loss of a perfect absorber with that gap, a film's efficiency would be 24.3%.", "Spin–orbit coupling, which is left out, narrows the band gap by 0.06 eV, and may move the onsets by as much.", "The onsets share the error of HSE06's gap. In our tests on 27 semiconductors to which it gave under 1 eV, HSE06 missed the measured gap by 0.2 eV on average.", "The remaining notes are on the crystal's structure and ground state.", "At its size, the gap in r²SCAN+rVV10 is typically 20 to 40% too narrow, by our tests, and can be under half the real one."]}, "run_times": {"this_property": ["HSE06 single point with band energies (8 atoms, 75 k-points, bands at 6 k-points): 14 s on 16 vCPUs (AMD EPYC).", "r²SCAN+rVV10 single point with independent-particle optics (8 atoms, 196 k-points, 81 bands, k·p interpolation between the k-points): 30 s on 4 vCPUs (AMD EPYC).", "r²SCAN+rVV10 single point with independent-particle optics (8 atoms, 196 k-points, 1 k-point for the optics, 14 empty bands): 19 s on 4 vCPUs (AMD EPYC).", "Together these used 7.0 vCPU-minutes."]}}